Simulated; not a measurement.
{"formula": "Zr3Zn2Ga", "space_group": "Cmmm", "property": "Bader charges", "method": {"name": "r²SCAN, with Bader's analysis of the density", "program": "our DFT code", "known_error": "In our tests on over 100 crystals, our DFT code's and VASP's mean charges of an element differed by 0.01 e in the median, and by about 0.3 e at most, in perchlorates, where our DFT code's match a calculation with all the electrons."}, "notes": ["A Bader charge is not an oxidation state: in a salt it's usually smaller, and in an alloy it also counts how the atoms share the space.", "Our own script averages the atoms' charges, and gives any maximum of the density on a bond between two like atoms of a non-metal or metalloid to those atoms.", "Electrons between the atoms, as in an electride, count as an atom's unless the density has a maximum there."], "structure": {"cell": {"a": 4.391, "b": 13.213, "c": 3.814}, "sites": [["Zr", "2a", 0, 0, 0], ["Zr", "4i", 0, 0.3341, 0], ["Zn", "4j", 0, 0.1705, 0.5], ["Ga", "2c", 0.5, 0, 0.5]], "relaxed_in": "r²SCAN", "starting_structure": "a calculated one from the Alexandria database"}, "values": {"mean_charges_e": {"Zr": 1.04, "Zn": -0.94, "Ga": -1.24}, "mean_basin_volumes_Å3": {"Zr": 16.7, "Zn": 19.3, "Ga": 21.9}}, "ground_state": {"method": "r²SCAN", "program": "our DFT code", "energy_above_hull_meV_per_atom": 58, "magnetic_order": "none"}, "run_times": {"this_property": ["Our DFT code, r²SCAN single point with Bader charges (6 atoms, 768 k-points): 23 s on 4 vCPUs (AMD EPYC)."]}}